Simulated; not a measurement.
{"formula": "KNp(AsO4)2", "space_group": "C2/m", "property": "magnetic ordering temperature, exchange couplings and magnons", "method": {"name": "r²SCAN+U (U = 1 eV on Np) fit to collinear orders' energies, with a classical Monte Carlo", "program": "The DFT code and UppASD 6.0.2", "known_error": "Our tests had too few crystals with such spins to give its error."}, "notes": ["These values belong to the calculated collinear order, which may well not be the real one, and another order would have others.", "The couplings are from the energies of collinear orders, with the relaxed crystal held. 10 runs were made, in cells of up to 24 atoms. The k-meshes have 24 to 36 points.", "The Curie–Weiss temperature is much rougher than an ordering temperature, and can have the wrong sign where couplings compete.", "With the same couplings, quantum spins S would have mean-field and Curie–Weiss temperatures (S + 1)/S times as large as these classical ones.", "With a U the couplings and magnons may still be too strong. Classical spins order too low, which can hide that in the temperature.", "The remaining notes are on the crystal's structure and ground state.", "The ground state's moments on neptunium are the spins alone, without the orbital moments that spin–orbit coupling brings. The real moments on neptunium, and their order, may be quite different, or they may vanish.", "An order of f orbitals can distort a crystal far more here than it really does.", "With spin–orbit coupling a gap in r²SCAN+U is usually too narrow, so it needn't be nearer the real one than the gap without.", "r²SCAN+U can choose the wrong magnetic order, or give one to a crystal that really has none."], "caution": "Some of these results are doubtful; see the notes after them.", "structure": {"cell": {"a": 8.779, "b": 5.764, "c": 8.171, "beta": 94.49}, "sites": [["K", "2a", 0, 0, 0], ["Np", "2c", 0, 0, 0.5], ["As", "4i", 0.3696, 0, 0.7266], ["O", "4i", 0.2324, 0, 0.5597], ["O", "4i", 0.3013, 0, 0.9056], ["O", "8j", 0.0233, 0.2615, 0.3107]], "relaxed_in": "r²SCAN+U (U = 1 eV on Np)", "starting_structure": "a calculated one from the Alexandria database"}, "values": {"curie_temperature_K": null}, "ground_state": {"method": "r²SCAN+U", "program": "dft", "energy_above_hull_meV_per_atom": 17, "magnetic_order": "ferromagnetic", "kind_of_order_is_decided_in_this_method": false}, "notes_on_the_results": {"notes": ["Because of the f moments of Np, none of the figures below is given as a value.", "They are fitted to E = −Σ J e·e over pairs of unit vectors, so a positive J favours parallel spins. There are 3 couplings, out to 8.2 Å, which take in those of longer bonds. Of the couplings, 1 is too small to tell from none, and taken as none. The fit misses the energies by 0.00 meV per spin, where those energies span 4.3 meV per spin. The spins are Np 2.0 μB, by the orders' net moments. Spin–orbit coupling is left out, and the functional describes the f moments of Np badly, so what follows may be far from the truth.", "The chief couplings in meV, each with the first atom's number of such neighbours: Np–Np +1.08 (4 at 5.25 Å), −0.02 (2 at 5.76 Å).", "All of one atom's couplings add up to: Np +4.29 meV.", "In the model this order is stable against every small turn, so no spiral, canting or other order lies lower.", "In a classical Monte Carlo (UppASD) it orders at 6.9 K, against 17 K in mean field. In one direction its order has next to no stiffness, since its layers or chains are hardly coupled or since couplings cancel, and a lone layer or chain of such spins never quite orders. So the Monte Carlo's figure is only an estimate: the temperature at which the order spreads across the finite sample that was simulated, or across one of its layers. Whether and where the real crystal orders would depend on its anisotropy and on quantum fluctuations, which are left out. The Curie–Weiss temperature is +17 K for these classical spins.", "Magnons, by UppASD's linear spin-wave theory without anisotropy: their band is 8.7 meV wide, and some spins twist almost freely, at least in one direction, so no stiffness is given for the long waves.", "The remaining notes are on the crystal's structure and ground state.", "The crystal's relaxation moved far from the starting structure.", "The crystal's relaxation began in space group P-3m1 with 12 atoms in the primitive cell, and didn't keep that symmetry.", "The magnetic order is undecided, since the lowest states are too close to rank with confidence."]}, "run_times": {"this_property": ["r²SCAN+U single point, 4 runs (24 atoms, spin-polarised): from 19 s (30 k-points) to 45 s (36 k-points) on 16 vCPUs (Intel Xeon), summing to 2.1 min.", "r²SCAN+U single point, 6 runs (24 atoms, 24 k-points, spin-polarised): 32 to 97 s each on 4 vCPUs (Intel Xeon), summing to 6.3 min.", "UppASD, classical Heisenberg Monte Carlo temperature scan with the model's ground state and spin waves (1 spin and 3 couplings per cell, supercells of some thousands of spins): 34 s on 16 vCPUs (AMD EPYC).", "Together these used 68 vCPU-minutes."]}}